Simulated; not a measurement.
{"formula": "RbNaSb2O4", "space_group": "C2", "property": "relaxed structure and formation energy", "method": {"name": "r²SCAN", "program": "dft", "known_error": "On oxides and halides in our tests, it missed measured formation enthalpies by 0.07 eV per atom and volumes by 1% on average. Its competing phases and elements may have used any of our builds. Put on one zero, their energies agreed within 0.13 meV per atom in nine of ten, but about one magnetic run in fifty ended in another state."}, "notes": ["The values with spin–orbit coupling rest on a further run, with no atom moved. All the others leave it out.", "The hull is built from a list of measured and predicted phases of these elements, in the same method. Most of those were relaxed by a learned potential and then loosely by DFT, which in a few left the potential's cell as it was.", "A label such as Sb1 counts that element's sites, in the structure's order.", "The formation energy is relative to bcc Rb, bcc Na, rhombohedral Sb and O₂ molecules.", "Our list of phases has no other structure of this formula, so none was compared.", "The gap in r²SCAN is typically 20 to 30% too narrow, by our tests."], "values": {"formation_energy_eV_per_atom": -1.603, "energy_above_hull_meV_per_atom": 29, "cohesive_energy_eV_per_atom": 3.89, "band_gap_eV": 2.65, "gap_is_direct": false, "least_direct_gap_eV": 2.78, "density_g_per_cm3": 4.24, "volume_Å3_per_atom": 20.35, "magnetic_order": "none", "formation_energy_with_spin_orbit_eV_per_atom": -1.595, "band_gap_with_spin_orbit_eV": 2.64, "least_direct_gap_with_spin_orbit_eV": 2.77, "dimensions_of_bonding": 3, "is_polar": true, "nearest_neighbours_Å": {"Sb–O": 1.97, "Na–O": 2.34, "Rb–O": 2.73}, "neighbours": {"Rb": "6 O (2 at 2.73, 2 at 3.05 and 2 at 3.23 Å)", "Na": "4 O (2 at 2.34 and 2 at 2.37 Å) [NaO₄, all to one side, with angles of 73, 103, 134 and 170°]", "Sb1": "4 O (2 at 1.98 and 2 at 2.15 Å) [SbO₄, all to one side, with angles of 78, 85, 103 and 153°]", "Sb2": "4 O (2 at 1.97 and 2 at 2.18 Å) [SbO₄, all to one side, with angles of 78, 88, 107 and 156°]", "O1": "2 Sb at 1.97 and 2.15 Å (103° apart), 1 Na at 2.37 Å and 1 Rb at 2.73 Å", "O2": "2 Sb at 1.98 and 2.18 Å, 1 Na at 2.34 Å and 2 Rb at 3.05 and 3.23 Å"}, "shortest_distances_of_other_pairs_Å": {"Sb–Sb": 3.23, "Na–Sb": 3.36, "Rb–Na": 3.59, "Rb–Sb": 3.64}, "lowest_mixture_of_other_formulas": [{"formula": "RbSbO2", "space_group": "C2/c", "share_of_atoms": 0.5, "formation_energy_eV_per_atom": -1.634, "structure_is_from": "the Materials Project"}, {"formula": "Na2Sb4O7", "space_group": "C2/c", "share_of_atoms": 0.25, "formation_energy_eV_per_atom": -1.57, "structure_is_from": "the Materials Project"}, {"formula": "Na3SbO4", "space_group": "P2/c", "share_of_atoms": 0.231, "formation_energy_eV_per_atom": -1.829, "structure_is_from": "the Materials Project"}, {"formula": "Sb", "share_of_atoms": 0.019}], "energy_above_that_mixture_meV_per_atom": 29}, "structure": {"cell": {"a": 7.524, "b": 9.846, "c": 5.51, "beta": 127.08}, "sites": [["Rb", "2a", 0, 0, 0], ["Na", "2b", 0, 0.2334, 0.5], ["Sb", "2a", 0, 0.5884, 0], ["Sb", "2b", 0, 0.759, 0.5], ["O", "4c", 0.1995, 0.6394, 0.4759], ["O", "4c", 0.1994, 0.713, 0.984]], "relaxed_in": "r²SCAN", "before_relaxation": {"source": "a calculated one from the Open Quantum Materials Database", "space_group": "C2", "cell": {"a": 7.581, "b": 8.855, "c": 5.586, "beta": 126.71}, "sites": [["Rb", "2a", 0, 0, 0], ["Na", "2b", 0, 0.2401, 0.5], ["Sb", "2a", 0, 0.5718, 0], ["Sb", "2b", 0, 0.763, 0.5], ["O", "4c", 0.1979, 0.6291, 0.4706], ["O", "4c", 0.2006, 0.7122, 0.9833]]}}, "notes_on_the_results": {"notes": ["DFT reaches this structure both by itself and after a learned potential has taken the relaxation's first steps. No distortion of lower symmetry was looked for, except any that an order of spins or orbitals brings, so the crystal may be unstable against one.", "Through its 4 O, Na shares edges with 2 Sb, and corners with 4 Sb. Through its 4 O, Sb1 shares edges with 2 Na and 2 Sb. Through its 4 O, Sb2 shares edges with 2 Sb, and corners with 4 Na. That count leaves out Rb.", "No moments survive from a start with parallel spins.", "The band gap is indirect, from a point near k = (0, 0.33, 0) to a point near k = (0.21, 1, 0.04). The least direct gap lies at a point near k = (0.21, 1, 0.04). Here k is in the reciprocal axes of the conventional cell."]}, "run_times": {"relaxation_and_ground_state": ["The learned potential PET-MAD, first guess at the structure, which DFT may not use (8 atoms): 14 s on 4 vCPUs (AMD EPYC).", "r²SCAN single point, 4 runs (8 atoms): from 9 s (36 k-points) to 22 s (252 k-points) on 4 vCPUs (Intel Xeon), summing to 62 s.", "r²SCAN relaxation, 3 runs (8 atoms): from 9 s (36 k-points, 2 steps) to 20 s (60 k-points, 6 steps) on 4 vCPUs (Intel Xeon), summing to 48 s.", "r²SCAN single point with band energies, 3 runs (8 atoms, 60 k-points): from 14 s (bands at 20 k-points) to 42 s (bands at 131 k-points) on 4 vCPUs (Intel Xeon), summing to 73 s.", "r²SCAN+SOC single point with band energies (8 atoms, 36 k-points, bands at 12 k-points): 24 s on 4 vCPUs (Intel Xeon).", "Together these used 15 vCPU-minutes."]}}